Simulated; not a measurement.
{"formula": "C16H12F4N2", "space_group": "P2_1/c", "property": "electric field gradients and quadrupole couplings", "method": {"name": "r²SCAN+rVV10", "program": "dft", "known_error": "In our tests on 74 crystals, 83 quadrupole couplings of various elements lay typically 10% from the measured ones, and within 25% four times in five, though small ones can be far off."}, "notes": ["The gradients are for atoms at rest. Vzz is the tensor's principal value of largest size. A coupling is the size of eQVzz/h, for the isotope's tabulated quadrupole moment Q (Stone, IAEA, INDC(NDS)-0833, 2021). A site's number counts its element's sites in the structure's order.", "Our tests had no ²H, and no ¹⁴N in a molecule. Where water or a CH₃, NH₃ or NH₄ group turns, a measured coupling is an average, and can be far smaller.", "The remaining notes are on the crystal's structure and ground state.", "In a crystal of molecules, the gap in r²SCAN+rVV10 was typically 35 to 45% narrower than by G₀W₀ in our tests."], "caution": "Some of these results are doubtful; see the notes after them.", "values": {"sites": {"C1": {"Vzz_1e21_V_per_m2": 1.98, "asymmetry": 0.53}, "C2": {"Vzz_1e21_V_per_m2": 3.04, "asymmetry": 0.13}, "C3": {"Vzz_1e21_V_per_m2": -4.28, "asymmetry": 0.77}, "C4": {"Vzz_1e21_V_per_m2": 1.25, "asymmetry": 0.13}, "C5": {"Vzz_1e21_V_per_m2": 2.36, "asymmetry": 0.36}, "C6": {"Vzz_1e21_V_per_m2": -4.35, "asymmetry": 0.83}, "C7": {"Vzz_1e21_V_per_m2": 3.16, "asymmetry": 0.05}, "C8": {"Vzz_1e21_V_per_m2": 1.84, "asymmetry": 0.33}, "H1": {"Vzz_1e21_V_per_m2": 2.64, "asymmetry": 0.06, "isotope": "2H", "quadrupole_coupling_size_MHz": 0.182, "highest_NQR_line_MHz": 0.139}, "H2": {"Vzz_1e21_V_per_m2": 2.59, "asymmetry": 0.08, "isotope": "2H", "quadrupole_coupling_size_MHz": 0.179, "highest_NQR_line_MHz": 0.138}, "H3": {"Vzz_1e21_V_per_m2": 2.74, "asymmetry": 0.04, "isotope": "2H", "quadrupole_coupling_size_MHz": 0.189, "highest_NQR_line_MHz": 0.144}, "H4": {"Vzz_1e21_V_per_m2": 2.61, "asymmetry": 0.08, "isotope": "2H", "quadrupole_coupling_size_MHz": 0.18, "highest_NQR_line_MHz": 0.139}, "H5": {"Vzz_1e21_V_per_m2": 2.91, "asymmetry": 0.05, "isotope": "2H", "quadrupole_coupling_size_MHz": 0.201, "highest_NQR_line_MHz": 0.154}, "H6": {"Vzz_1e21_V_per_m2": 2.9, "asymmetry": 0.08, "isotope": "2H", "quadrupole_coupling_size_MHz": 0.201, "highest_NQR_line_MHz": 0.154}, "N": {"Vzz_1e21_V_per_m2": -9.59, "asymmetry": 0.3, "Vzz_axis": "along b", "isotope": "14N", "quadrupole_coupling_size_MHz": 4.74, "highest_NQR_line_MHz": 3.91}, "F1": {"Vzz_1e21_V_per_m2": 27.4, "asymmetry": 0.25}, "F2": {"Vzz_1e21_V_per_m2": 27.3, "asymmetry": 0.19}}}, "structure": {"cell": {"a": 7.047, "b": 10.424, "c": 10.005, "beta": 118.28}, "sites": [["C", "4e", 0.1096, 0.0237, 0.0609], ["C", "4e", 0.1947, 0.0422, 0.3133], ["C", "4e", 0.2232, 0.6235, 0.0094], ["C", "4e", 0.2429, 0.0014, 0.4656], ["C", "4e", 0.2613, 0.6556, 0.154], ["C", "4e", 0.3088, 0.0928, 0.5815], ["C", "4e", 0.3224, 0.559, 0.2623], ["C", "4e", 0.3464, 0.0669, 0.7272], ["H", "4e", 0.1112, 0.1287, 0.0646], ["H", "4e", 0.189, 0.1465, 0.297], ["H", "4e", 0.2316, 0.5072, 0.5293], ["H", "4e", 0.2384, 0.7539, 0.1799], ["H", "4e", 0.3521, 0.5834, 0.3758], ["H", "4e", 0.3962, 0.1435, 0.8102], ["N", "4e", 0.1597, 0.5344, 0.705], ["F", "4e", 0.1608, 0.7178, 0.9056], ["F", "4e", 0.3402, 0.2136, 0.5481]], "relaxed_in": "r²SCAN+rVV10", "starting_structure": "a measured one from the Crystallography Open Database"}, "ground_state": {"method": "r²SCAN+rVV10", "program": "dft", "energy_above_hull_meV_per_atom": 349, "magnetic_order": "none"}, "notes_on_the_results": {"notes": ["By Löwdin's projections, N's p orbital along the axis of Vzz holds 1.59 electrons, and the two across it 1.13 each on average. These counts move charge from anions to cations, so they compare only between sites with like neighbours, and to about 0.03 electron. In our tests such counts followed large changes of a gradient, but not always those of about 10%.", "Where the asymmetry is near 1, Vzz's sign and axis say little.", "The remaining notes are on the crystal's structure and ground state.", "Its volume ends 6% smaller than in the measured structure from which it began. The calculation leaves out thermal and zero-point expansion."]}, "run_times": {"this_property": ["r²SCAN+rVV10 single point with electric field gradients (68 atoms, 60 k-points): 37 s on 16 vCPUs (Intel Xeon).", "r²SCAN+rVV10 single point (68 atoms, 60 k-points): 47 s on 16 vCPUs (Intel Xeon).", "Together these used 22 vCPU-minutes."]}}